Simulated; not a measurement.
{"formula": "SrC2", "space_group": "I4/mmm", "property": "relaxed structure and ground state", "method": {"name": "rVV10", "program": "VASP 6.6.1", "in_general": "The crystal is relaxed with density functional theory in VASP, a plane-wave PAW code, using rVV10, a nonlocal van der Waals functional, with spin. DFT starts from a learned potential's guess (PET-MAD or PET-OMat) where that lies near the starting structure, and from the starting structure too where the guess goes far. A few collinear magnetic orders are tried wherever a moment survives, and the relaxation keeps the starting symmetry unless such an order lowers it. All this is at 0 K, for perfectly ordered crystals, without zero-point energy, spin–orbit coupling or a Hubbard U. VASP gives the energies, forces and stresses, and our own optimiser moves the atoms and the cell, with the stress corrected for the finite cutoff."}, "structure": {"cell": {"a": 4.105, "c": 6.804}, "sites": [["Sr", "2a", 0, 0, 0], ["C", "4e", 0, 0, 0.4075]], "relaxed_in": "rVV10", "starting_structure": "a calculated one from the Materials Project", "before_relaxation": {"space_group": "I4/mmm", "cell": {"a": 4.098, "c": 6.813}, "sites": [["Sr", "2a", 0, 0, 0], ["C", "4e", 0, 0, 0.4079]]}}, "values": {"volume_Å3_per_atom": 19.11, "density_g_per_cm3": 3.23, "formation_energy_eV_per_atom": -0.103, "band_gap_eV": 1.62, "least_direct_gap_eV": 2.41, "magnetic_order": "none"}, "notes_on_the_results": {"notes": ["Relaxed SrC₂: space group I4/mmm, 3 atoms in the primitive cell, 19.11 Å³ per atom, 3.23 g/cm³", "Neighbours: Sr has 10 C (2 at 2.77 and 8 at 2.97 Å). C has 1 C at 1.26 Å and 5 Sr (1 at 2.77 and 4 at 2.97 Å).", "Formation energy: −0.103 eV per atom, from fcc Sr (space group Fm-3m) and graphite (space group P6_3/mmc).", "Magnetism: no moments survive from a start with parallel spins.", "Band gap (rVV10): 1.62 eV, indirect, from a point near k = (0.02, 0, 0.78) to the zone-boundary point k = (0.5, 0.5, 0). The least direct gap is 2.41 eV, at the zone-boundary point k = (0.5, 0.5, 0). Here k is in the reciprocal axes of the conventional cell."]}, "run_times": {"this_calculation": ["VASP, rVV10 single point, 2 runs (3 atoms): 12 s (75 k-points, spin-polarised, light settings) and 19 s (300 k-points) on 16 vCPUs.", "The learned potential PET-OMat, finite-difference Hessian to precondition DFT's relaxation (3 atoms): 10 s on 4 vCPUs (AMD EPYC).", "VASP, rVV10 relaxation (3 atoms, 75 k-points, 4 steps): 33 s on 16 vCPUs (AMD EPYC).", "VASP, rVV10 single point with band energies (3 atoms, 144 k-points, bands at 129 k-points): 13 s on 16 vCPUs (AMD EPYC).", "Together these used 21 vCPU-minutes."]}}